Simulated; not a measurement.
{"formula": "Ni3PdSi4", "space_group": "P2_1/m", "property": "lattice thermal conductivity", "of": {"temperature_K": 300}, "method": {"name": "the phonons' Boltzmann equation with three-phonon, four-phonon and isotope scattering but none by electrons, and wave-like tunnelling between branches, on forces from r²SCAN", "program": "The DFT code, phono3py 4.13 and FourPhonon 1.3, with our own scripts for the force constants", "known_error": "In our test on six metals, against the lattice's part in published calculations that have the electrons' scattering, three came within 15% and three were about 2 to 4 times too high, and four carbides and nitrides that we checked for their high values were 4 to 9 times too high."}, "notes": ["The conductivity is the ordered model's. Scattering by disorder is left out, so the disordered alloy's may be several times lower, above all where it mixes unlike masses.", "The conductivity is a mean over directions, for the perfect lattice as it is at 0 K, whether or not that survives to this temperature.", "The force constants were fitted to the forces in 86 randomly displaced supercells, without the long-range forces of Born charges, which need a gap.", "In r²SCAN the crystal has no gap, or one of under 0.1 eV. Heat that electrons carry, which is most of a good metal's, is left out, and so is their scattering of phonons. In our test, InAs, InSb and black phosphorus, whose calculated gaps are under 0.1 eV, came within 13% of their measured conductivities. Cu, TiC and θ-TaN came within 15% of the lattice's part in published calculations that have that scattering, but W was 4 times as high. Al was about 2 to 3.5 times as high as published even without it. TiN, HfN, TaC and NbC, which were checked for their high values, were 4 to 9 times as high as published lattice parts.", "The strongest bonds set the cubic forces' share, which says little of a loosely held atom.", "The carriers' medians are weighted by the heat that each mode carries, and that of the free path needn't be the product of the other two. These medians follow whichever modes still carry the heat, so more scattering can raise them.", "Branches are counted from the lowest at each wavevector.", "The phonons' mesh has 585 wavevectors, and a listed mode's share of the heat is that of all its equivalent wavevectors together. The modes nearest Γ also stand for the longer waves that the mesh misses, so their shares, and those of the lowest frequencies, depend on the mesh.", "Tunnelling between branches is in the conductivity, and is left out of the shares of the heat and of the medians. Tunnelling isn't calculated again for any figure in grains, with one isotope or without four-phonon scattering.", "The grains' walls are taken to scatter every phonon.", "The heat capacity and the diffusivity too are the vibrations' alone.", "The supercells' electrons are smeared by 0.2 eV, which weakens any anomaly that comes from the Fermi surface.", "Wavevectors q are in the reciprocal axes of the conventional cell."], "structure": {"cell": {"a": 5.247, "b": 3.362, "c": 11.474, "beta": 90.28}, "sites": [["Ni", "2e", 0.0026, 0.25, 0.3509], ["Ni", "2e", 0.5063, 0.25, 0.4103], ["Ni", "2e", 0.5079, 0.25, 0.9006], ["Pd", "2e", 0.0063, 0.25, 0.8412], ["Si", "2e", 0.1786, 0.25, 0.5395], ["Si", "2e", 0.2023, 0.25, 0.0392], ["Si", "2e", 0.6615, 0.25, 0.2203], ["Si", "2e", 0.6766, 0.25, 0.6979]], "relaxed_in": "r²SCAN", "starting_structure": "an ordered model of a disordered alloy, made by putting other elements into a structure from the Materials Project or the Crystallography Open Database and relaxing it with the learned potential PET-OMat"}, "values": {"conductivity_W_per_m_K": 6.2, "conductivity_by_axis_W_per_m_K": {"a": 6.7, "b": 5.9, "c": 5.9}, "isotopically_pure_conductivity_W_per_m_K": 6.3, "conductivity_in_100_nm_grains_W_per_m_K": 4.0, "lattice_thermal_diffusivity_mm2_per_s": 2.1, "isochoric_heat_capacity_MJ_per_m3_K": 2.88, "heat_carriers": {"median_free_path_nm": 41, "median_speed_km_per_s": 3.6, "median_lifetime_ps": 10, "percent_of_heat_capacity_that_carries_half_the_heat": 0.55}, "frequency_below_which_heat_is_carried_cm-1": {"50%": 66, "90%": 135}, "percent_of_heat_by_frequency_cm-1": {"0 to 40": 20, "40 to 60": 20, "60 to 80": 21, "80 to 100": 16, "100 to 120": 8, "120 to 140": 5, "140 to 160": 3, "160 to 180": 1, "over 180": 5}, "percent_of_heat_by_branch": {"1": 24, "2": 20, "3": 26, "4": 7, "5": 8, "6": 3, "7 to 48": 12}, "modes_that_carry_the_most_heat": [{"branch": 3, "at": "q = (1/9, 0, 0)", "equivalent_wavevectors": 2, "frequency_cm-1": 47, "speed_km_per_s": 6.5, "lifetime_ps": 44, "percent_of_heat": 4.2}, {"branch": 3, "at": "q = (0, 0, 1/5)", "equivalent_wavevectors": 2, "frequency_cm-1": 36, "speed_km_per_s": 6.1, "lifetime_ps": 59, "percent_of_heat": 3.7}, {"branch": 3, "at": "q = (0, 1/13, 0)", "equivalent_wavevectors": 2, "frequency_cm-1": 44, "speed_km_per_s": 5.5, "lifetime_ps": 46, "percent_of_heat": 3.5}, {"branch": 3, "at": "q = (0, 1/13, 1/5)", "equivalent_wavevectors": 4, "frequency_cm-1": 62, "speed_km_per_s": 6.1, "lifetime_ps": 18, "percent_of_heat": 2.6}, {"branch": 2, "at": "q = (1/9, 0, 0)", "equivalent_wavevectors": 2, "frequency_cm-1": 31, "speed_km_per_s": 4.3, "lifetime_ps": 46, "percent_of_heat": 1.9}, {"branch": 2, "at": "q = (0, 0, 1/5)", "equivalent_wavevectors": 2, "frequency_cm-1": 26, "speed_km_per_s": 4.4, "lifetime_ps": 52, "percent_of_heat": 1.7}, {"branch": 3, "at": "q = (1/9, 1/13, 0)", "equivalent_wavevectors": 4, "frequency_cm-1": 70, "speed_km_per_s": 6.2, "lifetime_ps": 12, "percent_of_heat": 1.7}, {"branch": 3, "at": "q = (1/9, 0, −1/5)", "equivalent_wavevectors": 2, "frequency_cm-1": 63, "speed_km_per_s": 6.5, "lifetime_ps": 22, "percent_of_heat": 1.6}], "heat_capacity_weighted_anharmonic_linewidth_percent_of_frequency": 1.4, "cubic_forces_at_classical_thermal_displacements_percent_of_harmonic": 18, "four_phonon_percent_of_heat_carrying_phonons_scattering": 3, "tunnelling_percent_of_conductivity": 4}, "ground_state": {"method": "r²SCAN", "program": "dft", "energy_above_hull_meV_per_atom": 32, "magnetic_order": "none"}, "notes_on_the_results": {"notes": ["The conductivity would be 3% higher without four-phonon scattering, and unchanged in the relaxation-time approximation.", "Our own correction for the longest sound waves, which phono3py's mesh samples poorly, gives 14% of the conductivity.", "A separate calculation of its harmonic spectrum, by frozen waves, found no imaginary mode at its own wavevectors."]}, "run_times": {"this_property": ["Drawing of randomly displaced supercells: 2 s on 4 vCPUs (AMD EPYC).", "r²SCAN single point, 90 runs: from 18 s (48 atoms, 24 k-points) to 2.2 min (80 atoms, 48 k-points) on 16 vCPUs, summing to 73 min.", "phono3py and FourPhonon, phonon Boltzmann transport with three-phonon scattering and randomly sampled four-phonon processes, after a fit of force constants to given forces (16 atoms, 585 three-phonon q-points): 7.1 min on 16 vCPUs (AMD EPYC).", "Together these used 21 vCPU-hours."]}}